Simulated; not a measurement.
{"formula": "KNaRu2O8", "space_group": "C2/m", "property": "magnetic ground state among collinear orders", "method": {"name": "r²SCAN", "program": "dft", "known_error": "On oxides and halides that come out as metals without a U in our tests, it told rightly whether a magnet has a net moment or is an antiferromagnet in 25 of 44, and gave moments to 32 of 38 that have no magnetic order. Its competing phases and elements may have used any of our builds. Put on one zero, their energies agreed within 0.13 meV per atom in nine of ten, but about one magnetic run in fifty ended in another state."}, "notes": ["The moments are spins alone, and a site's is that within a sphere whose radius is about 0.4 of its atom's shortest bond. That holds only a third to three quarters of a 4d or 5d ion's spin.", "A label such as O1 counts that element's sites, in the structure's order.", "Without a U, r²SCAN can turn an insulating oxide or halide with moments into a metal.", "r²SCAN can give a metal moments that are too large, or that the real one lacks, and can choose the wrong order."], "caution": "Some of these results are doubtful; see the notes after them.", "structure": {"cell": {"a": 10.559, "b": 5.719, "c": 6.726, "beta": 111.09}, "sites": [["K", "2a", 0, 0, 0], ["Na", "2d", 0, 0.5, 0.5], ["Ru", "4i", 0.2151, 0, 0.6866], ["O", "4i", 0.1608, 0, 0.4122], ["O", "4i", 0.3896, 0, 0.783], ["O", "8j", 0.1473, 0.2419, 0.7653]], "relaxed_in": "r²SCAN", "starting_structure": "a calculated one from the Alexandria database"}, "values": {"magnetic_order": "antiferromagnetic", "kind_of_order_is_decided_in_this_method": false, "net_moment_μB_per_formula_unit": 0.0, "site_moments_μB": {"Ru": [0.38, -0.38], "O1": [0.09, -0.09], "O2": [0.06, -0.06], "O3": [0.08, -0.08]}, "list_of_orders": [{"order": "the ground state's order (spins opposed in none of the Ru–Ru pairs at 4.04 Å, all at 4.33 Å and none at 4.93 Å)", "energy_meV_per_magnetic_atom": -0.8}, {"order": "parallel spins", "energy_meV_per_magnetic_atom": 0}, {"order": "spins opposed in none of the Ru–Ru pairs at 4.04 Å, all at 4.33 Å and all at 4.93 Å", "energy_meV_per_magnetic_atom": 1.5}, {"order": "spins opposed in none of the Ru–Ru pairs at 4.04 Å, none at 4.33 Å and all at 4.93 Å", "energy_meV_per_magnetic_atom": 3.3}, {"order": "spins opposed in all of the Ru–Ru pairs at 4.04 Å, all at 4.33 Å and none at 4.93 Å", "energy_meV_per_magnetic_atom": 21}]}, "ground_state": {"method": "r²SCAN", "program": "dft", "energy_above_hull_meV_per_atom": 44}, "notes_on_the_results": {"notes": ["By their coarse meshes of k-points, the list's energies can be several meV off.", "The magnetic order is undecided, since the lowest states are too close to rank with confidence. One of them has a net moment of 2.0 μB per formula unit, and the values are for another. Spins are parallel out to 4.04 Å, and opposed in all of the Ru–Ru pairs at 4.33 Å and in none at 4.93 Å. The spins form alternating (120) layers, 1.4 Å apart.", "This is the lowest state found from 14 collinear starts. The list's distances and energies, per Ru, are from rougher runs with fewer k-points, on the structure relaxed from parallel spins. With the full k-points, and relaxed only where that promised a gain, this state lies 0.5 meV per Ru below parallel spins. Relaxing this order promised next to no gain, so its structure is the one to which the parallel start relaxed. The list leaves out further states, from +9.4 up.", "The ground state leaves out spin–orbit coupling, which is strong on Ru, and can change or remove the moments, and with them the order and any gap."]}}